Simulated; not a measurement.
{"formula": "EuBrCl", "space_group": "Pnma", "property": "electric field gradients and quadrupole couplings", "method": {"name": "r²SCAN+rVV10", "program": "dft", "known_error": "In our tests on 74 crystals, none a known magnet or with a U, 83 quadrupole couplings lay typically 10% from the measured ones, but small ones can be far off, and in four salts with nearly degenerate d orbitals Fe's Mössbauer splittings were mostly 1.6 to 3 times too large."}, "notes": ["The gradients are for atoms at rest. Vzz is the tensor's principal value of largest size. A coupling is the size of eQVzz/h, for the isotope's tabulated quadrupole moment Q (Stone, IAEA, INDC(NDS)-0833, 2021).", "Spin–orbit coupling is left out, which can move the gradients at and beside Eu. In our tests it moved some heavy elements' by next to nothing, and Bi's in Bi₂Se₃ by over half.", "We haven't compared a gradient at Eu with measurement, so the known error doesn't cover it.", "The gradients are those of the magnetic state, whose order, uneven filling of the orbitals or slight distortion can give a site a gradient or an asymmetry that the structure's symmetry forbids. Where it makes a site's atoms differ, the largest is given. An NQR line leaves out the hyperfine field of that order, which would split it.", "The remaining notes are on the crystal's structure and ground state.", "r²SCAN can make the volume of a compound of divalent Eu 5% too small.", "r²SCAN puts europium's filled 4f states too high, so the real gap may be much wider than r²SCAN's.", "r²SCAN+rVV10 can choose the wrong magnetic order, or give one to a crystal that really has none."], "caution": "Some of these results are doubtful; see the notes after them.", "structure": {"cell": {"a": 7.756, "b": 4.491, "c": 9.027}, "sites": [["Eu", "4c", 0.2328, 0.25, 0.126], ["Br", "4c", 0.4723, 0.25, 0.8319], ["Cl", "4c", 0.356, 0.25, 0.4338]], "relaxed_in": "r²SCAN+rVV10", "starting_structure": "a calculated one from the Materials Project"}, "values": {"sites": {"Eu": {"Vzz_1e21_V_per_m2": -5.58, "asymmetry": 0.85, "isotope": "151Eu", "quadrupole_coupling_size_MHz": 122, "highest_NQR_line_MHz": 33.1}, "Br": {"Vzz_1e21_V_per_m2": -5.5, "asymmetry": 0.03, "isotope": "79Br", "quadrupole_coupling_size_MHz": 41.1, "highest_NQR_line_MHz": 20.5}, "Cl": {"Vzz_1e21_V_per_m2": 2.43, "asymmetry": 0.15, "Vzz_axis": "at 50° to its shortest bond (to Eu)", "isotope": "35Cl", "quadrupole_coupling_size_MHz": 4.8, "highest_NQR_line_MHz": 2.41}}}, "ground_state": {"method": "r²SCAN+rVV10", "program": "dft", "energy_above_hull_meV_per_atom": 0, "magnetic_order": "ferromagnetic"}, "notes_on_the_results": {"notes": ["By Löwdin's projections, Cl's p orbital along the axis of Vzz holds 1.79 electrons, and the two across it 1.82 each on average. These counts move charge from anions to cations, so they compare only between sites with like neighbours, and to about 0.03 electron. In our tests an imbalance of under 0.2 electron followed the gradient poorly.", "Where the asymmetry is near 1, Vzz's sign and axis say little."]}, "run_times": {"this_property": ["r²SCAN+rVV10 single point with electric field gradients (12 atoms, 160 k-points, spin-polarised): 39 s on 16 vCPUs (Intel Xeon).", "r²SCAN+rVV10 single point (12 atoms, 160 k-points, spin-polarised): 72 s on 16 vCPUs (Intel Xeon).", "Together these used 30 vCPU-minutes."]}}